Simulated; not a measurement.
{"formula": "Na2Ti6O13", "space_group": "C2/m", "property": "refractive index and optical absorption", "method": {"name": "r²SCAN by independent particles, moved to HSE06's gap, without excitons, local fields, phonons or spin–orbit coupling", "program": "dft", "known_error": "In our tests on 54 crystals with direct gaps over 1.2 eV, it missed the refractive index measured below the gap by 3% on average, while Abbe numbers were about a quarter too high, and absorption near the edge was often only half the measured."}, "notes": ["The onsets share the error of HSE06's gap. In our tests on 35 oxides of early transition metals to which it gave over 4 eV, HSE06's gap was always wider than the measured one, mostly an edge of absorption, by 1.0 eV on average.", "Coordinates of k are in the reciprocal axes of the conventional cell.", "The remaining notes are on the crystal's structure and ground state.", "In a wide-gap oxide of Ti, V, Nb, Ta, Mo or W, the gap in r²SCAN is typically 0 to 15% below the measured edge of absorption, by our tests."], "structure": {"cell": {"a": 15.103, "b": 3.727, "c": 9.204, "beta": 98.97}, "sites": [["Na", "4i", 0.4618, 0, 0.2667], ["Ti", "4i", 0.1148, 0, 0.0956], ["Ti", "4i", 0.1655, 0, 0.4356], ["Ti", "4i", 0.227, 0, 0.7696], ["O", "2a", 0, 0, 0], ["O", "4i", 0.0699, 0, 0.2917], ["O", "4i", 0.1262, 0, 0.6141], ["O", "4i", 0.1625, 0, 0.9127], ["O", "4i", 0.2407, 0, 0.2464], ["O", "4i", 0.2974, 0, 0.571], ["O", "4i", 0.3557, 0, 0.8819]], "relaxed_in": "r²SCAN", "starting_structure": "a measured one from the Crystallography Open Database"}, "values": {"refractive_index_at_long_wavelengths": 2.1, "electronic_permittivity": 4.43, "refractive_index_at_589_nm": 2.17, "refractive_index_at_589_nm_by_polarisation": {"along a": 2.13, "along b": 2.14, "perpendicular to the ab plane": 2.25}, "birefringence_at_long_wavelengths": 0.111, "birefringence_at_589_nm": 0.121, "abbe_number": 23, "onset_of_direct_absorption_at_1_per_μm_eV": 4.66, "onset_above_band_gap_eV": 0.0, "onset_of_direct_absorption_at_10_per_μm_eV": 4.73, "direct_absorption_at_589_nm_per_μm": 0, "efficiency_of_an_ideal_solar_cell_0.5_μm_thick_by_direct_absorption_percent": 0.0}, "ground_state": {"method": "r²SCAN", "program": "dft", "energy_above_hull_meV_per_atom": 0, "magnetic_order": "none"}, "notes_on_the_results": {"notes": ["Every transition is moved up by 1.18 eV, which makes the least direct gap 4.66 eV, as in HSE06. That is also its band gap.", "The transition across r²SCAN's least direct gap, at a point near k = (1, 0.34, 0), is weak: its Kane energy 2|p|²/m is 0.17 eV, as a mean over polarisations. The first transition at that point whose mean Kane energy is 1 eV or more lies 1.05 eV higher. But absorption is strong just above that gap, so the transition across the least direct gap doesn't describe the edge.", "The polarisations' onsets lie close together: their spread, from where one reaches 1 per μm to where all do, is 0.03 eV.", "Up to 12 eV, the mean ε₂, smoothed, has peaks of 7.5 at 5.9 eV and 5.6 at 9.1 eV."]}, "run_times": {"this_property": ["HSE06 single point with band energies (21 atoms, 25 k-points, bands at 11 k-points): 39 s on 16 vCPUs (AMD EPYC).", "r²SCAN single point with independent-particle optics, 2 runs (21 atoms, 81 k-points): 30 s (1 k-point for the optics, 62 empty bands) and 11 min (88 empty bands) on 4 vCPUs (AMD EPYC).", "Together these used 56 vCPU-minutes."]}}